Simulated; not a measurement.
{"formula": "MoMnNi6", "space_group": "P4/mmm", "property": "magnetic ground state among collinear orders", "method": {"name": "r²SCAN", "program": "dft", "known_error": "On metals of V to Ni other than oxides and halides in our tests, it told rightly whether a magnet has a net moment or is an antiferromagnet in 82 of 96, made strong magnets' net moments 14% too large on average, and gave moments to 13 of 22 that have no magnetic order. Its competing phases and elements may have used any of our builds. Put on one zero, their energies agreed within 0.13 meV per atom in nine of ten, but about one magnetic run in fifty ended in another state."}, "notes": ["The moments are spins alone, and a site's is that within a sphere whose radius is about 0.4 of its atom's shortest bond.", "A label such as Ni2 counts that element's sites, in the structure's order.", "Plain r²SCAN's moments in the antiferromagnetic metals that we tested were about right where the measured ones are large, but 1 to 2 μB too high where those are about 2 μB or less. Plain r²SCAN also gives moments, small or large, to many metals that have no magnetic order."], "caution": "Some of these results are doubtful; see the notes after them.", "values": {"magnetic_order": "antiferromagnetic", "kind_of_order_is_decided_in_this_method": false, "net_moment_μB_per_formula_unit": 0.0, "site_moments_μB": {"Mn": [3.79, -3.79], "Ni2": [0.52, -0.52], "Ni3": [0.27, -0.27]}, "list_of_orders": [{"order": "the ground state's order (spins opposed in none of the Mn–Mn pairs at 3.57 Å and 1/3 at 7.15 Å)", "energy_meV_per_magnetic_atom": -0.3}, {"order": "parallel spins", "energy_meV_per_magnetic_atom": 0}, {"order": "spins opposed in none of the Mn–Mn pairs at 3.57 Å and 1/6 at 7.15 Å", "energy_meV_per_magnetic_atom": 0.1}, {"order": "spins opposed in 1/4 of the Mn–Mn pairs at 3.57 Å and 2/3 at 7.15 Å", "energy_meV_per_magnetic_atom": 23}, {"order": "spins opposed in all of the Mn–Mn pairs at 3.57 Å and 1/3 at 7.15 Å", "energy_meV_per_magnetic_atom": 73}]}, "structure": {"cell": {"a": 3.577, "c": 7.135}, "sites": [["Mo", "1a", 0, 0, 0], ["Mn", "1b", 0, 0, 0.5], ["Ni", "1c", 0.5, 0.5, 0], ["Ni", "1d", 0.5, 0.5, 0.5], ["Ni", "4i", 0, 0.5, 0.2468]], "relaxed_in": "r²SCAN", "starting_structure": "a calculated one from the Alexandria database"}, "ground_state": {"method": "r²SCAN", "program": "dft", "energy_above_hull_meV_per_atom": 36}, "notes_on_the_results": {"notes": ["By their coarse meshes of k-points, the list's energies can be several meV off.", "The magnetic order is undecided, since the lowest states are too close to rank with confidence. One of them has a net moment of 5.3 μB per formula unit, and the values are for another. Spins are parallel out to 5.66 Å, and opposed in all of the Mn–Mn pairs at 7.14 Å and in all of the Ni2–Ni2 pairs at 7.14 Å. That leaves out the Ni atoms with smaller moments. The spins form alternating (001) layers, 7.1 Å apart.", "This is the lowest state found from nine collinear starts. The list's distances and energies, per magnetic atom, are from rougher runs with fewer k-points, on the structure relaxed from parallel spins. With the two compared states relaxed and with the full k-points, this state lies 0.8 meV per magnetic atom below parallel spins. The list leaves out further states, from +52 up. The atoms that count as magnetic here are all of the Mn and 1/6 of the Ni."]}}